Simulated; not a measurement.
{"formula": "Mg2SbO2(AsO4)", "space_group": "Cmcm", "property": "phonon spectrum", "method": {"name": "harmonic phonons by finite displacements in r²SCAN", "program": "Our DFT code for the forces and phonopy 4.13 for the dynamical matrices, with our own scripts for the force constants, their interpolation and the sums", "known_error": "In our tests of r²SCAN, 11 of 136 crystals with a measured structure had an imaginary mode, and in 7 crystals whose lowest mode was at 20i to 73i cm⁻¹, VASP's lay within 9 cm⁻¹ of it. Those tests had phonopy's usual interpolation, and not this one, which hasn't been tested against measurement. It's least sure for the softest sound waves, which it can make too stiff or too soft, above all in layers, chains or molecules."}, "notes": ["The force constants are from frozen waves at 6 distinct wavevectors, on a superlattice that is at least 10 Å across.", "The LO–TO splitting is from Born charges and ε∞ found by perturbation theory in our DFT code with r²SCAN.", "The optical frequencies at Γ are without the shift of the longitudinal modes.", "The zone's boundary is listed only where a wave doubles the cell.", "A negative frequency is an imaginary one.", "Wavevectors q are in the reciprocal axes of the conventional cell. After ≡ comes the shortest equivalent one.", "The values leave out spin–orbit coupling.", "The remaining notes are on the crystal's structure and ground state.", "The gap in r²SCAN is typically 20 to 30% too narrow, by our tests."], "caution": "Some of these results are doubtful; see the notes after them.", "values": {"has_imaginary_modes": true, "most_imaginary_frequency_cm-1": -29, "most_imaginary_at": "q = (1, 0, 0) ≡ (0, 1, 0)", "highest_frequency_cm-1": 996, "optical_frequencies_at_gamma_cm-1": [2, 53, 62, 88, 94, 111, 124, 131, 143, 150, 165, 174, 181, 200, 212, 249, 254, 263, 281, 285, 290, 300, 304, 308, 322, 330, 330, 341, 351, 355, 369, 386, 390, 395, 401, 402, 405, 406, 433, 441, 447, 477, 501, 515, 532, 536, 554, 585, 604, 777, 800, 866, 876, 942, 947, 957, 964], "highest_longitudinal_frequency_at_gamma_cm-1": 990, "frequencies_at_zone_boundary_cm-1": {"q = (1, 0, 0) ≡ (0, 1, 0)": [-29, 46, 59, 71, 85, 86, 95, 96, 117, 123, 133, 136, 139, 146, 171, 188, 210, 211, 212, 247, 254, 264, 290, 303, 303, 306, 311, 322, 350, 352, 352, 364, 368, 371, 378, 387, 399, 401, 404, 418, 439, 440, 447, 457, 463, 496, 514, 533, 538, 567, 588, 621, 777, 799, 865, 886, 940, 946, 960, 996], "q = (0, 0, 1/2)": [14, 14, 76, 76, 85, 85, 120, 120, 140, 140, 162, 162, 186, 186, 192, 192, 244, 244, 246, 246, 272, 272, 278, 278, 291, 291, 320, 320, 366, 366, 367, 367, 380, 380, 390, 390, 413, 413, 424, 424, 446, 446, 460, 460, 491, 491, 519, 519, 549, 549, 572, 572, 830, 830, 876, 876, 949, 949, 952, 952], "q = (1/2, 1/2, 1/2)": [16, 16, 80, 80, 93, 93, 113, 113, 139, 139, 162, 162, 170, 170, 203, 203, 240, 240, 258, 258, 272, 272, 290, 290, 297, 297, 326, 326, 354, 354, 369, 369, 387, 387, 390, 390, 407, 407, 419, 419, 434, 434, 477, 477, 495, 495, 506, 506, 552, 552, 566, 566, 827, 827, 866, 866, 951, 951, 959, 959], "q = (1, 0, 1/2) ≡ (0, 1, 1/2)": [45, 45, 75, 75, 79, 79, 119, 119, 130, 130, 140, 140, 186, 186, 191, 191, 242, 242, 271, 271, 273, 273, 300, 300, 303, 303, 320, 320, 342, 342, 371, 371, 380, 380, 404, 404, 407, 407, 421, 421, 446, 446, 469, 469, 472, 472, 520, 520, 548, 548, 568, 568, 824, 824, 871, 871, 949, 949, 961, 961], "q = (1/2, 1/2, 0)": [46, 50, 58, 63, 73, 79, 84, 95, 102, 126, 127, 127, 159, 179, 180, 180, 203, 206, 209, 243, 281, 286, 288, 298, 304, 304, 312, 322, 332, 338, 338, 358, 366, 374, 378, 384, 387, 407, 416, 416, 421, 431, 435, 438, 485, 522, 530, 532, 545, 571, 588, 614, 777, 800, 868, 879, 950, 955, 962, 981]}, "dispersion_cm-1": {"(ζ, 0, 0)": {"ζ = 0": [0, 0, 0, 2, 62, 82, 88, 94, 111, 124, 131, 143, 150, 165, 176, 181, 200, 212, 249, 254, 263, 281, 285, 290, 300, 304, 312, 322, 330, 330, 341, 351, 355, 369, 386, 390, 395, 401, 402, 405, 407, 441, 447, 477, 501, 513, 515, 532, 554, 585, 593, 604, 777, 800, 866, 875, 947, 957, 964, 982], "ζ = 1/2*": [33, 42, 57, 62, 72, 80, 86, 88, 104, 123, 126, 145, 166, 172, 172, 188, 204, 207, 214, 237, 270, 277, 296, 304, 304, 310, 314, 320, 327, 337, 341, 358, 364, 370, 379, 385, 397, 406, 407, 417, 419, 427, 435, 442, 486, 522, 530, 532, 546, 571, 592, 613, 777, 800, 865, 881, 951, 954, 959, 984], "ζ = 1": [-29, 46, 59, 71, 85, 86, 95, 96, 117, 123, 133, 136, 139, 146, 171, 188, 210, 211, 212, 247, 254, 264, 290, 303, 303, 306, 311, 322, 350, 352, 352, 364, 368, 371, 378, 387, 399, 401, 404, 418, 439, 440, 447, 457, 463, 496, 514, 533, 538, 567, 588, 621, 777, 799, 865, 886, 940, 946, 960, 996]}, "(0, ζ, 0)": {"ζ = 0": [0, 0, 0, 2, 53, 62, 88, 94, 111, 129, 131, 143, 150, 165, 174, 181, 200, 212, 249, 254, 263, 281, 285, 290, 300, 304, 308, 322, 330, 341, 351, 355, 369, 386, 386, 390, 395, 401, 405, 406, 432, 433, 441, 447, 477, 515, 532, 536, 542, 554, 585, 619, 777, 800, 875, 883, 942, 947, 957, 990], "ζ = 1/2*": [-21, 29, 36, 64, 67, 72, 89, 99, 118, 124, 125, 152, 154, 155, 165, 168, 204, 211, 231, 255, 266, 279, 290, 293, 302, 303, 305, 315, 342, 344, 351, 362, 374, 375, 384, 385, 401, 402, 405, 407, 434, 440, 444, 447, 470, 515, 517, 533, 540, 562, 587, 620, 777, 800, 870, 885, 941, 946, 959, 993], "ζ = 1": [-29, 46, 59, 71, 85, 86, 95, 96, 117, 123, 133, 136, 139, 146, 171, 188, 210, 211, 212, 247, 254, 264, 290, 303, 303, 306, 311, 322, 350, 352, 352, 364, 368, 371, 378, 387, 399, 401, 404, 418, 439, 440, 447, 457, 463, 496, 514, 533, 538, 567, 588, 621, 777, 799, 865, 886, 940, 946, 960, 996]}, "(0, 0, ζ)": {"ζ = 0": [0, 0, 0, 2, 53, 80, 88, 94, 111, 124, 131, 143, 150, 165, 174, 181, 200, 212, 249, 255, 263, 281, 285, 290, 304, 308, 322, 330, 330, 341, 351, 355, 368, 369, 390, 395, 401, 402, 405, 406, 433, 441, 447, 477, 501, 515, 515, 532, 536, 554, 585, 604, 800, 844, 866, 875, 942, 947, 957, 964], "ζ = 1/4*": [-4, 31, 39, 53, 82, 102, 105, 121, 145, 145, 154, 157, 157, 177, 186, 187, 188, 201, 249, 262, 269, 273, 277, 296, 310, 318, 318, 326, 336, 352, 358, 367, 371, 374, 382, 385, 404, 404, 408, 415, 433, 456, 467, 469, 479, 516, 527, 528, 536, 542, 574, 596, 812, 839, 868, 878, 944, 947, 955, 959], "ζ = 7/24*": [-6, 29, 45, 59, 86, 99, 109, 121, 145, 150, 153, 161, 163, 185, 192, 192, 192, 199, 247, 261, 269, 273, 275, 297, 309, 315, 318, 330, 336, 353, 360, 373, 376, 376, 381, 384, 402, 405, 410, 418, 434, 460, 464, 473, 475, 510, 525, 531, 538, 542, 570, 593, 816, 838, 869, 878, 944, 948, 954, 958], "ζ = 1/2": [14, 14, 76, 76, 85, 85, 120, 120, 140, 140, 162, 162, 186, 186, 192, 192, 244, 244, 246, 246, 272, 272, 278, 278, 291, 291, 320, 320, 366, 366, 367, 367, 380, 380, 390, 390, 413, 413, 424, 424, 446, 446, 460, 460, 491, 491, 519, 519, 549, 549, 572, 572, 830, 830, 876, 876, 949, 949, 952, 952]}}, "density_of_states": {"bin_width_cm-1": 50, "percent_of_modes": [3, 7, 8, 8, 5, 9, 8, 12, 9, 5, 6, 4, 1, 0, 0, 1, 3, 3, 2, 5], "percent_imaginary": 0.6}, "mean_frequency_cm-1": null, "zero_point_energy_meV_per_atom": null, "vibrational_entropy_J_per_K_mol_atoms": null, "isochoric_heat_capacity_J_per_K_mol_atoms": null}, "structure": {"cell": {"a": 7.891, "b": 12.325, "c": 5.33}, "sites": [["Mg", "8g", 0.1937, 0.0949, 0.25], ["Sb", "4c", 0, 0.4168, 0.25], ["As", "4c", 0, 0.8005, 0.25], ["O", "8e", 0.3378, 0, 0], ["O", "8f", 0, 0.1158, 0.0033], ["O", "8g", 0.1758, 0.7269, 0.25]], "relaxed_in": "r²SCAN", "starting_structure": "a calculated one from the Open Quantum Materials Database"}, "ground_state": {"method": "r²SCAN", "program": "our DFT code", "energy_above_hull_meV_per_atom": 36, "magnetic_order": "none"}, "notes_on_the_results": {"notes": ["For the interpolation, each force constant, apart from the dipoles' part, which is summed by Ewald's method, is shared among its pair's periodic images, with weights that fall as the seventh power of their distance, and the shares are then adjusted to meet Born and Huang's conditions of rotational invariance and zero stress. That leaves the modes at the superlattice's own wavevectors as they were calculated.", "There are imaginary modes at 1 of the 6 wavevectors that were calculated. The lowest calculated mode is 29i cm⁻¹ at the zone-boundary point q = (1, 0, 0) ≡ (0, 1, 0). It has 69% of its kinetic energy on O and 22% on As. O moves furthest. So the crystal would distort at 0 K, unless zero-point motion prevents it. Heat can make such a structure stable, which harmonic phonons can't show.", "The sums over the modes don't count as values, since they need every mode to be real. With every imaginary mode, which is 0.6% of all, taken as a real one of the same size, the sums over the zone give a mean frequency of 384 cm⁻¹, a zero-point energy of 71.3 meV per atom, and at 298 K an entropy of 20.2 and a heat capacity of 18.5 J/(K·mol of atoms). The lowest gap in the spectrum runs from 621 to 777 cm⁻¹.", "The dispersion's lines are in the reciprocal axes of the conventional cell, and run from Γ up to the wave that doubles the primitive cell. A point with * is interpolated, which is least sure for the lowest branches, and can make a real mode imaginary, or an imaginary one real. At ζ = 0 the longitudinal modes have their shift for that direction."]}, "run_times": {"this_property": ["Our DFT code, r²SCAN single point (20 atoms, 64 k-points): 16 s on 4 vCPUs (AMD EPYC).", "Our DFT code, r²SCAN single point, 81 runs: from 8 s (20 atoms, 64 k-points) to 23 s (40 atoms, 32 k-points) on 16 vCPUs (AMD EPYC), summing to 21 min.", "Our DFT code, r²SCAN DFPT permittivity and Born charges with their ground state (20 atoms, 48 k-points, further k-points of its own for the field's response): 20 s on 16 vCPUs (AMD EPYC).", "phonopy, phonon spectrum and thermal properties from given force constants (20 atoms): 4 s on 4 vCPUs (AMD EPYC).", "phonopy, phonon spectrum and thermal properties from given force constants (20 atoms): 35 s on 1 vCPU (Intel Xeon).", "phonopy, phonon density of states from given force constants (20 atoms): 8 s on 1 vCPU (Intel Xeon).", "phonopy, phonon dispersion from given force constants (20 atoms): 1 s on 1 vCPU (Intel Xeon).", "Together these used 5.7 vCPU-hours."]}}